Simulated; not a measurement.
{"formula": "Cs5(AsO4)F2", "space_group": "Amm2", "property": "band gap", "method": {"name": "HSE06, without phonons or spin–orbit coupling, but for the values that name the coupling", "program": "dft", "known_error": "In our tests on crystals other than halides to which it gave 4 to 6 eV, HSE06 missed 14 measured band gaps by 0.4 eV on average, nearly always too narrow, and 28 edges of absorption by as much, either way."}, "structure": {"cell": {"a": 8.326, "b": 10.36, "c": 6.841}, "sites": [["Cs", "2a", 0, 0, 0], ["Cs", "8f", 0.2679, 0.1806, 0.4929], ["As", "2b", 0.5, 0, 0.9912], ["O", "4c", 0.3333, 0, 0.1355], ["O", "4e", 0.5, 0.1325, 0.8436], ["F", "4d", 0, 0.2353, 0.7474]], "relaxed_in": "r²SCAN+rVV10", "starting_structure": "a calculated one from the Alexandria database"}, "values": {"band_gap_eV": 5.0, "gap_type": "direct", "valence_top_at": "Γ", "conduction_bottom_at": "Γ", "least_direct_gap_eV": 5.0, "band_gap_with_spin_orbit_eV": 5.0}, "ground_state": {"method": "r²SCAN+rVV10", "program": "dft", "energy_above_hull_meV_per_atom": 49, "band_gap_eV": 3.85, "magnetic_order": "none"}, "notes_on_the_results": {"notes": ["Spin–orbit coupling doesn't change the gap in r²SCAN on this structure, and so is taken not to change HSE06's."]}, "run_times": {"this_property": ["HSE06 single point with band energies (12 atoms, 3×3×3 k-mesh, bands at 5 k-points): 13 s on 16 vCPUs (AMD EPYC).", "r²SCAN single point, 2 runs (12 atoms): 17 s (45 k-points) and 33 s (144 k-points) on 4 vCPUs (Intel Xeon).", "r²SCAN single point with band energies, 2 runs (12 atoms, 45 k-points): 24 s (bands at 10 k-points) and 44 s (bands at 53 k-points) on 4 vCPUs (Intel Xeon).", "r²SCAN+SOC single point with band energies (12 atoms, 45 k-points, with a search for the band edges over many further k-points): 69 s on 16 vCPUs (Intel Xeon).", "Together these used 30 vCPU-minutes.", "Of these, the runs added for a study of the band edges with spin–orbit coupling (methods run: r²SCAN, r²SCAN+SOC) used 26 vCPU-minutes.", "A calculation may also rest on runs that weren't added for it."]}}